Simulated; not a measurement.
{"formula": "Ba2PtS3", "space_group": "Immm", "property": "optical response and colour of a metal", "method": {"name": "r²SCAN+rVV10", "program": "dft", "known_error": "In our tests on 21 metals, its reflectance near 633 nm missed the measured one by 4 percentage points in the median, but by 19 to 28 in copper, TiN and AuAl₂, and in an earlier test by 38 in VN."}, "notes": ["The spectrum is that of independent particles, without local fields or spin–orbit coupling. The free electrons' damping isn't calculated, but taken as 0.1 eV. The transitions between bands are smeared by 0.1 eV, and their lifetimes, which would smooth peaks and dips, are left out.", "A reflectance is a flat surface's at normal incidence, and the colour is that of its mirror reflection in daylight. They and ε are means over polarisations. The film is free-standing and has that mean ε, and the sunlight is AM1.5G. The sphere is far smaller than the wavelength, and a value for a range is a mean over photon energy. The dip is the lowest clear local minimum from 390 to 750 nm, and its place is only rough.", "The lowest plasmon is taken as the first energy at which ε₁ rises through zero with an ε₂ under 2, or under 5 if that zero is sharp. The strongest peak of energy loss can lie far higher. Over 8 eV ε₁ often grazes zero, so the plasmon can be many eV wide, and another zero could have counted. Its energy hasn't been tested against measurement."], "caution": "Some of these results are doubtful; see the notes after them.", "values": {"unscreened_plasma_energy_of_free_electrons_eV": 2.73, "least_unscreened_plasma_energy_over_polarisations_eV": 0.32, "polarisation_of_plasmon_and_onset": "along b", "lowest_plasmon_eV": 11.22, "interband_onset_eV": null, "reflectance_percent": {"450 nm": 18, "550 nm": 22, "633 nm": 27, "650 nm": 28}, "permittivity_at_633_nm": {"ε1": 4.4, "ε2": 2.1}, "dip_in_reflectance": {"wavelength_nm": 460, "reflectance_percent": 18}, "interband_ε2": {"0.5 eV": 0.49, "0.75 eV": 0.22, "1 eV": 0.63, "1.25 eV": 1.3, "1.5 eV": 3.3, "2 eV": 1.9, "3 eV": 2.4, "5 eV": 6.1}, "colour_CIELAB": {"L*": 55, "a*": 5, "b*": 9, "C*": 10}, "sunlight_absorbed_by_an_opaque_piece_percent": 71, "daylight_through_a_10_nm_film_percent": 78, "width_of_hyperbolic_range_eV": 0.93, "absorption_of_a_small_sphere_in_water_um2_per_um3": {"400 to 700 nm": 11, "700 to 1350 nm": 8.0}, "mean_interband_ε2_from_800_to_2500_nm": 1.2}, "structure": {"cell": {"a": 4.388, "b": 4.711, "c": 15.474}, "sites": [["Ba", "4i", 0, 0, 0.3557], ["Pt", "2a", 0, 0, 0], ["S", "2d", 0.5, 0, 0.5], ["S", "4i", 0, 0, 0.1544]], "relaxed_in": "r²SCAN+rVV10", "starting_structure": "a calculated one from the Open Quantum Materials Database"}, "ground_state": {"method": "r²SCAN+rVV10", "program": "dft", "energy_above_hull_meV_per_atom": 90, "magnetic_order": "ferromagnetic", "kind_of_order_is_decided_in_this_method": false}, "notes_on_the_results": {"notes": ["The free electrons' plasma energy is 2.73 eV (0.6 along a, 4.7 along b and 0.3 along c). The plasmon is given for light polarised along b, where the crystal conducts best. That polarisation's ε₁ first rises through zero at 1.34 eV, but with an ε₂ of 6.5 that is too damped to count as a plasmon. The lowest zero that is sharp, or has little loss, is the plasmon at 11.22 eV.", "Up to 8 eV, the mean ε₂ of the transitions between bands has local peaks of 3.5 at 1.5 eV and 10 at 5.4 eV. For light polarised along b, the ε₂ of the transitions between bands is already over 1 at 0.3 eV, the lowest energy that is looked at, so no onset is given. But it falls under 1 higher up. Counting only energies below 5 eV, it stays there longest from 0.41 eV, and that stretch ends at 1.20 eV. A clear window, in which it stays under 1 just above the plasmon, is looked for only where the plasmon lies under 5 eV.", "At 633 nm, by axis, ε is 5.8 + 0.23i along a, −1.5 + 3.5i along b and 9.0 + 2.5i along c. Depending on the polarisation, it reflects 17% along a, 38% along b and 26% along c, a contrast of 21 points.", "Between 0.5 and 5 eV, a small sphere of it in water absorbs with its most prominent peak at 1.21 eV, where its cross-section for each volume is 18 μm² per μm³ and ε is −4.0 + 2.4i for the polarisation that absorbs most. By 5 eV that cross-section has risen further, to 22. The sphere's plasmon needs ε₁ near −3.5 and a small ε₂.", "From 0.3 eV, the lowest energy that is looked at, to 1.23 eV the crystal is hyperbolic: ε₁ is negative for one polarisation and positive for another, and in both larger in size than ε₂. The loss matters least at 0.81 eV, where ε is 4.8 + 0.12i along a, −25 + 4.3i along b and 8.6 + 0.43i along c. Its upper end is set by the negative ε₁, and just beyond it ε is −2.7 + 2.8i along b.", "These are the figures of the magnetic order that is given, and can change much with that order. The plasma energy and colour can be far off if the moments are false. Its free electrons move almost only along one direction. Such a metal often opens a gap by a Peierls distortion, which needs a larger cell or less symmetry than the relaxation allows.", "The remaining notes are on the crystal's structure and ground state.", "The magnetic order is undecided, since no order with opposed spins was tried. DFT often gives a metal weak moments that the real one lacks, so this one's may not be real.", "The moments vanish in a run with spin–orbit coupling, so the magnetic order that is given may exist only without it."]}, "run_times": {"this_property": ["r²SCAN+rVV10 single point with independent-particle optics (6 atoms, 576 k-points, 89 bands, k·p interpolation between the k-points, spin-polarised): 1.7 min on 16 vCPUs (Intel Xeon)."]}}